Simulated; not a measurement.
{"formula": "CsNa2As", "space_group": "Pmmn", "property": "relaxed structure and formation energy", "method": {"name": "r²SCAN+rVV10", "program": "dft"}, "notes": ["A learned potential took the relaxation's first steps, and DFT finished it. No distortion of lower symmetry was looked for, except any that an order of spins or orbitals brings, so the crystal may be unstable against one.", "The hull is built from a list of measured and predicted phases of these elements, in the same method. Most of those were relaxed by a learned potential and then loosely by DFT, which in a few left the potential's cell as it was.", "The formation energy is relative to bcc Cs, bcc Na and grey As.", "Our list of phases has no other structure of this formula, so none was compared."], "caution": "Some of these results are doubtful; see the notes after them.", "values": {"formation_energy_eV_per_atom": -0.515, "energy_above_hull_meV_per_atom": 4, "cohesive_energy_eV_per_atom": 2.04, "band_gap_eV": 0.58, "gap_is_direct": false, "least_direct_gap_eV": 0.65, "density_g_per_cm3": 3.18, "volume_Å3_per_atom": 33.1, "magnetic_order": "none", "dimensions_of_bonding": 3, "is_polar": false, "nearest_neighbours_Å": {"Na–As": 2.97, "Cs–Na": 3.8}, "neighbours": {"Cs": "8 Na (2 at 3.80, 4 at 4.00 and 2 at 4.18 Å), 4 As (2 at 3.83 and 2 at 3.94 Å) and 4 Cs at 4.50 Å", "Na": "3 As (1 at 2.97 and 2 at 3.01 Å), 4 Na (2 at 3.02, 1 at 3.03 and 1 at 4.06 Å) and 4 Cs (1 at 3.80, 2 at 4.00 and 1 at 4.18 Å)", "As": "6 Na (2 at 2.97 and 4 at 3.01 Å) and 4 Cs (2 at 3.83 and 2 at 3.94 Å)"}, "lowest_mixture_of_other_formulas": [{"formula": "Na3As", "space_group": "P6_3/mmc", "share_of_atoms": 0.5, "formation_energy_eV_per_atom": -0.544, "structure_is_from": "the Materials Project"}, {"formula": "Cs2NaAs", "space_group": "P6_3/mmc", "share_of_atoms": 0.5, "formation_energy_eV_per_atom": -0.493, "structure_is_by_analogy": true}], "energy_above_that_mixture_meV_per_atom": 4}, "structure": {"origin_choice": 2, "cell": {"a": 5.065, "b": 7.085, "c": 7.379}, "sites": [["Cs", "2a", 0.25, 0.25, 0.0773], ["Na", "4e", 0.25, 0.0365, 0.6053], ["As", "2b", 0.25, 0.75, 0.3114]], "relaxed_in": "r²SCAN+rVV10", "before_relaxation": {"source": "a calculated one, made by putting other elements into a structure from the Materials Project or the Crystallography Open Database and relaxing it with the learned potential PET-OMat", "space_group": "Pmmn", "origin_choice": 2, "cell": {"a": 5.178, "b": 7.119, "c": 7.588}, "sites": [["Cs", "2a", 0.25, 0.25, 0.0759], ["Na", "4e", 0.25, 0.0351, 0.6031], ["As", "2b", 0.25, 0.75, 0.3097]]}}, "notes_on_the_results": {"notes": ["With a gap as narrow as this crystal's, r²SCAN+rVV10 can put the wrong valley lowest, as it does in Ge.", "Through its 3 As, Na shares edges with 3 Na, and corners with 9 Na (Na–As–Na 86 to 156°). That count leaves out Cs.", "The relaxed crystal is itself among the listed phases, one from OQMD.", "No moments survive from a start with parallel spins.", "The band gap is indirect, from the zone-boundary point k = (0, 0, 0.5) to Γ. The least direct gap lies at Γ. Here k is in the reciprocal axes of the conventional cell.", "At its size, the gap in r²SCAN+rVV10 is typically 20 to 40% too narrow, by our tests, and can be under half the real one."], "on_the_method": {"known_error": "On compounds with a large volume per atom in our tests, it missed measured formation enthalpies by 0.06 eV per atom and volumes by 1.7% on average. Its competing phases and elements may have used any of our builds. Put on one zero, their energies agreed within 0.13 meV per atom in nine of ten, but about one magnetic run in fifty ended in another state."}}, "run_times": {"relaxation_and_ground_state": ["The learned potential PET-MAD, first guess at the structure, which DFT may not use (8 atoms): 12 s on 4 vCPUs (AMD EPYC).", "r²SCAN+rVV10 single point, 2 runs (8 atoms): 14 s (144 k-points) and 16 s (54 k-points, spin-polarised) on 4 vCPUs (Intel Xeon).", "r²SCAN+rVV10 relaxation (8 atoms, 72 k-points, 6 steps): 11 s on 16 vCPUs (Intel Xeon).", "r²SCAN+rVV10 single point with band energies (8 atoms, 90 k-points, bands at 110 k-points): 4 s on 16 vCPUs (AMD EPYC).", "r²SCAN+rVV10 single point with band energies (8 atoms, 90 k-points, bands at 8 k-points): 17 s on 4 vCPUs (Intel Xeon).", "Together these used 7.9 vCPU-minutes."]}}